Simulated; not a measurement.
{"formula": "B4C", "space_group": "R-3m", "property": "the cohesive energy, and the share of it that comes from correlation", "method": {"name": "AFQMC on cohesion, starting from the crystal as relaxed in r²SCAN", "program": "Our DFT code; VASP 6.6.1", "as_run": ["Our DFT code calculated the energy by auxiliary-field quantum Monte Carlo (AFQMC) for the structure that r²SCAN relaxed, in a supercell of 15 atoms at one k-point, with a basis made from PBEsol's orbitals. VASP carried it to the infinite crystal by the random-phase approximation (RPA) on Hartree–Fock orbitals."], "by_quantity": ["cohesive energy: AFQMC"], "in_general": "Auxiliary-field quantum Monte Carlo (AFQMC), without a constraint, in a supercell of up to 168 electrons, carried to the infinite crystal by Hartree–Fock and the random-phase approximation (RPA). It leaves out vibrations and spin–orbit coupling. Our DFT code does the random walk, with harder atomic datasets than a ground state's, at their own cutoff. VASP gives Hartree–Fock and the RPA. Our own scripts choose the supercells, extrapolate in the basis and the k-mesh, and add the parts.", "caveats": ["The error is judged from tests against measurements, the walk's noise and the supercell's shape.", "This is the ideal B₁₂(CCC) structure that was first published. Real boron carbide has mostly B₁₁C icosahedra and C–B–C chains, and a model of that is calculated apart."]}, "notes": ["Our DFT code calculated the energy by auxiliary-field quantum Monte Carlo (AFQMC) for the structure that r²SCAN relaxed, in a supercell of 15 atoms at one k-point, with a basis made from PBEsol's orbitals. VASP carried it to the infinite crystal by the random-phase approximation (RPA) on Hartree–Fock orbitals.", "The error is judged from tests against measurements, the walk's noise and the supercell's shape. Much of it cancels between two forms of one formula, whose corrections have differed by about 0.02 eV per atom in our runs. The walk had 156 orbitals, and was carried to a complete basis by walking with more for each electron in the same cell. The last part of that way is by a rule that we fitted on smaller crystals and free atoms. It adds 0.24 eV per atom to the crystal's energy, which the free atoms' calculated part largely cancels."], "structure": {"cell": {"a": 5.632, "c": 12.076}, "sites": [["B", "18h", 0.1079, 0.8921, 0.3861], ["B", "18h", 0.166, 0.834, 0.1404], ["C", "3a", 0, 0, 0], ["C", "6c", 0, 0, 0.1098]], "relaxed_in": "r²SCAN", "starting_structure": "a calculated one from the Materials Project"}, "values": {"cohesive_energy_by_AFQMC_in_eV_per_atom": 6.34, "correction_by_AFQMC_to_the_cohesive_energy_in_eV_per_atom": -0.18, "share_of_the_cohesive_energy_that_comes_from_correlation_in_%": 27}, "notes_on_the_results": {"notes": ["Cohesive energy by AFQMC: 6.34 ± 0.07 eV per atom, from free atoms that are calculated in the same way, without zero-point motion.", "r²SCAN itself gives 6.52 eV per atom, so the correction by AFQMC is −0.18 ± 0.07.", "On the same structure, Hartree–Fock gives 4.65 eV per atom, and with the RPA's correlation on its orbitals it gives 6.09. The walk adds 0.25 to that, since the RPA overstates the free atoms' correlation more than the crystal's. So correlation gives 27 ± 1% of the cohesive energy."], "on_the_method": {"uncertainty_of_the_calculation": {"cohesive energy": "0.07 eV per atom"}}}, "run_times": {"this_calculation": ["Our DFT code, PBEsol ground state (15 atoms, 3×3×3 k-mesh): 1 s on 4 vCPUs (Intel Xeon).", "Our DFT code, free-projection AFQMC energy with its PBEsol orbitals (15 atoms, 1 k-point, 48 correlated electrons, 156 orbitals, statistical error of 0.5 meV per atom): 4.5 min on 16 vCPUs (Intel Xeon).", "Our DFT code, free-projection AFQMC energy with its PBEsol orbitals (15 atoms, 1 k-point, 48 correlated electrons, 288 orbitals, statistical error of 0.6 meV per atom): 11 min on 32 vCPUs (Intel Xeon)."]}}